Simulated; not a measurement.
{"formula": "ThTl", "space_group": "Pbcm", "property": "optical response and colour of a metal", "method": {"name": "r²SCAN", "program": "dft", "known_error": "In our tests on 21 metals, its reflectance near 633 nm missed the measured one by 4 percentage points in the median, but by 19 to 28 in copper, TiN and AuAl₂, and in an earlier test by 38 in VN."}, "notes": ["The spectrum is that of independent particles, without local fields or spin–orbit coupling. The free electrons' damping isn't calculated, but taken as 0.1 eV. The transitions between bands are smeared by 0.1 eV, and their lifetimes, which would smooth peaks and dips, are left out.", "A reflectance is a flat surface's at normal incidence, and the colour is that of its mirror reflection in daylight. They and ε are means over polarisations. The film is free-standing and has that mean ε, and the sunlight is AM1.5G. The sphere is far smaller than the wavelength, and a value for a range is a mean over photon energy.", "The lowest plasmon is taken as the first energy at which ε₁ rises through zero with an ε₂ under 2, or under 5 if that zero is sharp. The strongest peak of energy loss can lie far higher. Over 8 eV ε₁ often grazes zero, so the plasmon can be many eV wide, and another zero could have counted. Its energy hasn't been tested against measurement."], "caution": "The crystal's structure or ground state is in some doubt; see the notes after the results.", "structure": {"cell": {"a": 10.896, "b": 10.002, "c": 6.582}, "sites": [["Th", "4c", 0.1093, 0.25, 0], ["Th", "4d", 0.1879, 0.6288, 0.25], ["Th", "4d", 0.3868, 0.0345, 0.25], ["Tl", "4c", 0.5759, 0.25, 0], ["Tl", "4d", 0.0958, 0.9468, 0.25], ["Tl", "4d", 0.3522, 0.3701, 0.25]], "relaxed_in": "r²SCAN", "starting_structure": "a measured one from the Crystallography Open Database"}, "values": {"unscreened_plasma_energy_of_free_electrons_eV": 1.89, "least_unscreened_plasma_energy_over_polarisations_eV": 1.32, "polarisation_of_plasmon_and_onset": "along c", "lowest_plasmon_eV": 12.31, "interband_onset_eV": null, "reflectance_percent": {"450 nm": 56, "550 nm": 61, "633 nm": 63, "650 nm": 63}, "permittivity_at_633_nm": {"ε1": -6.4, "ε2": 26}, "interband_ε2": {"0.5 eV": 67, "0.75 eV": 51, "1 eV": 44, "1.25 eV": 37, "1.5 eV": 36, "2 eV": 25, "3 eV": 10, "5 eV": 10}, "plasmonic_quality_−ε1/ε2_at_633_nm": 0.24, "colour_CIELAB": {"L*": 82, "a*": 0, "b*": 4, "C*": 4}, "sunlight_absorbed_by_an_opaque_piece_percent": 39, "daylight_through_a_10_nm_film_percent": 21, "width_of_hyperbolic_range_eV": 0.0, "absorption_of_a_small_sphere_in_water_um2_per_um3": {"400 to 700 nm": 17, "700 to 1350 nm": 3.9}, "mean_interband_ε2_from_800_to_2500_nm": 45}, "ground_state": {"method": "r²SCAN", "program": "dft", "energy_above_hull_meV_per_atom": 0, "magnetic_order": "none"}, "notes_on_the_results": {"notes": ["The free electrons' plasma energy is 1.89 eV (1.3 along a, 1.8 along b and 2.4 along c). The plasmon is given for light polarised along c, where the crystal conducts best. With the transitions between bands, the lowest plasmon lies at 12.31 eV, where that polarisation's ε₁ rises through zero and ε₂, with the free electrons' part, is 0.86.", "Up to 8 eV, the mean ε₂ of the transitions between bands has a local peak of 11 at 4.7 eV. For light polarised along c, the ε₂ of the transitions between bands is already over 1 at 0.3 eV, the lowest energy that is looked at, so no onset is given. A clear window, in which it stays under 1 just above the plasmon, is looked for only where the plasmon lies under 5 eV.", "At 633 nm, depending on the polarisation, it reflects 64% along a, 60% along b and 64% along c, a contrast of 5 points by the unrounded values.", "The absorption of a small sphere of it in water has no strong, clear peak between 0.5 and 5 eV, but rises to 54 μm² per μm³ by 5 eV. The sphere's plasmon needs ε₁ near −3.5 and a small ε₂.", "From 0.3 eV, the lowest energy that is looked at, to 1.68 eV, ε₁ is negative for one polarisation and positive for another, and that is the widest of several such stretches. But to count as hyperbolic it has to be larger in size than ε₂ in both, and no such range is 0.05 eV wide. Within that stretch it comes nearest at 0.72 eV, where ε is 25 + 47i along a, 19 + 46i along b and −13 + 66i along c.", "The remaining notes are on the crystal's structure and ground state.", "Learned potentials relaxed some other structures of this formula and put them higher, and DFT didn't calculate them, so one may still be lower."]}, "run_times": {"this_property": ["r²SCAN single point with independent-particle optics (24 atoms, 90 k-points, 45-point k-mesh for the optics, 489 bands, k·p interpolation between the k-points): 4.1 min on 16 vCPUs (Intel Xeon)."]}}